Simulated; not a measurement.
{"formula": "V2Pd9Sn", "space_group": "P4/mmm", "property": "Bader charges", "method": {"name": "r²SCAN, with Bader's analysis of the density", "program": "our DFT code", "known_error": "In our tests on over 100 crystals, our DFT code's and VASP's mean charges of an element differed by 0.01 e in the median, and by about 0.3 e at most, in perchlorates, where our DFT code's match a calculation with all the electrons."}, "notes": ["Sites are numbered by element in the order of the structure's list, and are given only where an element's atoms differ by 0.05 e or more.", "A Bader charge is not an oxidation state: in a salt it's usually smaller, and in an alloy it also counts how the atoms share the space.", "Our own script averages the atoms' charges, and gives any maximum of the density on a bond between two like atoms of a non-metal or metalloid to those atoms.", "Electrons between the atoms, as in an electride, count as an atom's unless the density has a maximum there.", "The values leave out spin–orbit coupling.", "The remaining notes are on the crystal's structure and ground state.", "r²SCAN can give a metal moments that are too large, or that the real one lacks, and can choose the wrong order."], "values": {"mean_charges_e": {"V": 1.28, "Pd": -0.38, "Sn": 0.86}, "charges_of_unlike_sites_e": {"Pd1": -0.33, "Pd2": -0.43, "Pd3": -0.4, "Pd4": -0.36}, "mean_basin_volumes_Å3": {"V": 10.2, "Pd": 16.1, "Sn": 15.3}}, "structure": {"cell": {"a": 3.914, "c": 11.805}, "sites": [["V", "2g", 0, 0, 0.335], ["Pd", "1c", 0.5, 0.5, 0], ["Pd", "2e", 0, 0.5, 0.5], ["Pd", "2h", 0.5, 0.5, 0.3368], ["Pd", "4i", 0, 0.5, 0.1748], ["Sn", "1a", 0, 0, 0]], "relaxed_in": "r²SCAN", "starting_structure": "a calculated one from the Alexandria database"}, "ground_state": {"method": "r²SCAN", "program": "our DFT code", "energy_above_hull_meV_per_atom": 7, "magnetic_order": "antiferromagnetic"}, "run_times": {"this_property": ["Our DFT code, r²SCAN single point with Bader charges (12 atoms, 486 k-points, spin-polarised): 1.7 min on 16 vCPUs (Intel Xeon)."]}}